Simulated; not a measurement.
{"formula": "Ba(NH3)(BH4)2", "space_group": "Pnma", "property": "band gap under pressure", "method": {"name": "r²SCAN, from cells of slightly less and more volume with the shape and atoms relaxed, at 0 K", "program": "dft", "known_error": "In our tests of r²SCAN on nine mostly stiff crystals without moments, the gap's dE/d ln V was on average 1.0 eV from the measured one and its dE/dP 7 meV per GPa, though a soft crystal's error per GPa can be many times that."}, "notes": ["The remaining notes are on the crystal's structure and ground state.", "The gap in r²SCAN is typically 20 to 30% too narrow, by our tests."], "caution": "The crystal's structure or ground state is in some doubt; see the notes after the results.", "values": {"gap_slope_with_pressure_meV_per_GPa": -72.8, "gap_slope_with_log_volume_eV": 1.19, "least_direct_gap_slope_with_log_volume_eV": 1.11, "hydrostatic_bulk_modulus_GPa": 16.4}, "structure": {"cell": {"a": 12.733, "b": 5.007, "c": 9.178}, "sites": [["Ba", "4c", 0.1598, 0.25, 0.073], ["B", "4c", 0.228, 0.25, 0.3921], ["B", "4c", 0.4737, 0.25, 0.6603], ["N", "4c", 0.3813, 0.25, 0.0568], ["H", "4c", 0.1334, 0.25, 0.3718], ["H", "4c", 0.244, 0.25, 0.5233], ["H", "4c", 0.3921, 0.25, 0.7296], ["H", "4c", 0.4032, 0.25, 0.9504], ["H", "4c", 0.4503, 0.25, 0.5306], ["H", "8d", 0.0248, 0.0498, 0.8136], ["H", "8d", 0.0852, 0.5877, 0.6039], ["H", "8d", 0.2328, 0.5518, 0.835]], "relaxed_in": "r²SCAN", "starting_structure": "a measured one from the Crystallography Open Database"}, "ground_state": {"method": "r²SCAN", "program": "dft", "energy_above_hull_meV_per_atom": 0, "band_gap_eV": 6.34, "magnetic_order": "none"}, "notes_on_the_results": {"notes": ["With 2% less and more volume (steps of 0.02 in ln V), and the shape and atoms relaxed, the pressure changes by +0.35 and −0.31 GPa, which is a bulk modulus of 16.4 GPa. Each 1% of volume changes a by 0.52%, b by 0.21% and c by 0.27%.", "The r²SCAN gap changes by −27 meV when squeezed and by +21 meV when stretched, so dE/d ln V is 1.19 eV and dE/dP is −72.8 meV per GPa.", "The least direct gap changes by −23 meV when squeezed and by +21 meV when stretched, so its dE/d ln V is 1.11 eV and its dE/dP is −68.0 meV per GPa.", "The remaining notes are on the crystal's structure and ground state.", "Its volume ends 5% smaller than in the measured structure from which it began, which is beyond the usual error.", "The crystal's relaxation began in space group P2_12_12_1 with 60 atoms in the primitive cell, and ended within 0.03 Å of the higher symmetry of space group Pnma."]}, "run_times": {"this_property": ["r²SCAN relaxation in a fixed cell, 6 runs (60 atoms, 72 k-points): from 26 s (1 step) to 63 s (6 steps) on 16 vCPUs (AMD EPYC), summing to 4.4 min.", "r²SCAN single point with band energies, 3 runs (60 atoms, 16 k-points): from 20 s (bands at 31 k-points) to 25 s (bands at 32 k-points) on 16 vCPUs (AMD EPYC), summing to 69 s.", "Together these used 88 vCPU-minutes."]}}